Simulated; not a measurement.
{"formula": "NiPt3", "space_group": "Pmmn", "property": "magnetic ground state among collinear orders", "method": {"name": "r²SCAN", "program": "dft", "known_error": "On metals of V to Ni other than oxides and halides in our tests, it told rightly whether a magnet has a net moment or is an antiferromagnet in 82 of 96, made strong magnets' net moments 14% too large on average, and gave moments to 13 of 22 that have no magnetic order. Its competing phases and elements may have used any of our builds. Put on one zero, their energies agreed within 0.13 meV per atom in nine of ten, but about one magnetic run in fifty ended in another state."}, "notes": ["The moments are spins alone, and a site's is that within a sphere whose radius is about 0.4 of its atom's shortest bond.", "A label such as Pt1 counts that element's sites, in the structure's order.", "The values with spin–orbit coupling rest on a further run, with no atom moved and the spins started along c. All the others leave it out.", "Moments that are too large can reverse the polarisation's sign, as they do in iron.", "In our tests r²SCAN made most magnetic metals' net moments too large, a few by over half. A weak moment can be several times too large, and even a large one may not be real."], "caution": "Some of these results are doubtful; see the notes after them.", "values": {"magnetic_order": "ferromagnetic", "kind_of_order_is_decided_in_this_method": true, "net_moment_μB_per_formula_unit": 1.82, "magnetisation_T": 0.37, "site_moments_μB": {"Ni": 1.03, "Pt1": 0.31, "Pt2": 0.29}, "spin_polarisation_at_fermi_level_percent": -30, "with_spin_orbit": {"sizes_of_spin_moments_μB": {"Ni": 0.97, "Pt": 0.23}, "net_spin_moment_μB_per_formula_unit": 1.57}, "without_it_on_the_same_k_points": {"sizes_of_spin_moments_μB": {"Ni": 1.01, "Pt": 0.27}, "net_spin_moment_μB_per_formula_unit": 1.71}, "list_of_orders": [{"order": "parallel spins", "energy_meV_per_magnetic_atom": 0}, {"order": "spins opposed in half of the Ni–Ni pairs at 3.85 Å, none at 4.58 Å and none at 4.67 Å", "energy_meV_per_magnetic_atom": 28}, {"order": "spins opposed in 1/4 of the Ni–Ni pairs at 3.85 Å, half at 4.58 Å and none at 4.67 Å", "energy_meV_per_magnetic_atom": 35}, {"order": "spins opposed in half of the Ni–Ni pairs at 3.85 Å, none at 4.58 Å and all at 4.67 Å", "energy_meV_per_magnetic_atom": 43}, {"order": "spins opposed in all of the Ni–Ni pairs at 3.85 Å, none at 4.58 Å and none at 4.67 Å", "energy_meV_per_magnetic_atom": 66}]}, "structure": {"origin_choice": 2, "cell": {"a": 4.582, "b": 5.382, "c": 4.675}, "sites": [["Ni", "2a", 0.25, 0.25, 0.1643], ["Pt", "2b", 0.25, 0.75, 0.1609], ["Pt", "4e", 0.25, 0.0043, 0.6646]], "relaxed_in": "r²SCAN", "starting_structure": "a calculated one from the Alexandria database"}, "ground_state": {"method": "r²SCAN", "program": "dft", "energy_above_hull_meV_per_atom": 93}, "notes_on_the_results": {"notes": ["By their coarse meshes of k-points, the list's energies can be several meV off.", "The polarisation is averaged over about 0.1 eV, and is negative since it favours the minority spin.", "Another structure of this formula, one built by analogy with a form of CoPt₃, in space group R-3m, lies 89 meV per atom below the crystal.", "This is the lowest state found from 12 collinear starts. The list's distances and energies, per Ni, are from rougher runs with fewer k-points, on the structure relaxed from parallel spins. With the two compared states relaxed and with the full k-points, the best other state lies 24 meV per Ni higher. The list leaves out further states, from +46 up."]}}